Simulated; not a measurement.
{"formula": "SrSi7N10", "space_group": "Pc", "property": "point defect", "of": {"defect": "interstitial Si"}, "method": {"name": "HSE06 supercell at one k-point, with the atoms held where r²SCAN left them after a search in PBEsol, and corrected for its size", "program": "VASP 6.6.1, with our DFT code for the band gap and the permittivities, and pydefect 0.10.1 for the correction"}, "notes": ["Charges from +4 to −4 were calculated, in a supercell of 72 atoms whose images lie 9.6 Å apart. There, at one mean-value k-point, away from Γ, VASP relaxed 30 defect structures with PBEsol, and then, with r²SCAN, the best at each charge that the defect held. A relaxation stops, often at its first step in the second functional, once it is predicted to gain under 4 meV more in the first or 8 meV in the second, and that gain is counted. One that runs out of steps may have up to 50 meV left. The size correction (after Kumagai and Oba) uses a static permittivity of 9 to 25 by axis.", "Each charge's spin was chosen at a k-point that splits degenerate levels, and in PBEsol unless another came close there, so a higher one may be the true one. Only its likeliest places were calculated, so a lower one may have been missed. Only the nearest neighbours are listed, so longer bonds may be left out.", "The remaining notes are on the crystal's structure and ground state.", "The gap in r²SCAN is typically 20 to 30% too narrow, by our tests."], "structure": {"cell": {"a": 6.835, "b": 6.729, "c": 9.61, "beta": 106.11}, "sites": [["Sr", "2a", 0.005, 0.0507, 0.0054], ["Si", "2a", 0.1015, 0.3761, 0.3556], ["Si", "2a", 0.2852, 0.3654, 0.6721], ["Si", "2a", 0.4121, 0.0258, 0.3372], ["Si", "2a", 0.467, 0.3708, 0.9773], ["Si", "2a", 0.5972, 0.0267, 0.649], ["Si", "2a", 0.6548, 0.3805, 0.2811], ["Si", "2a", 0.8419, 0.395, 0.5913], ["N", "2a", 0.0635, 0.3821, 0.532], ["N", "2a", 0.2037, 0.156, 0.3335], ["N", "2a", 0.2471, 0.416, 0.8405], ["N", "2a", 0.3827, 0.1317, 0.6879], ["N", "2a", 0.4524, 0.4619, 0.1411], ["N", "2a", 0.5043, 0.1175, 0.9931], ["N", "2a", 0.6319, 0.1298, 0.3006], ["N", "2a", 0.6644, 0.4986, 0.4406], ["N", "2a", 0.7952, 0.1659, 0.6437], ["N", "2a", 0.872, 0.422, 0.2263]], "relaxed_in": "r²SCAN", "starting_structure": "a calculated one from the Materials Project"}, "values": {"host_band_gap_eV": 5.32, "stable_charges": [4, 3, 2, 1, 0, -2, -4], "transition_levels": [{"charges": "+4/+3", "above_valence_band_eV": 0.43, "below_conduction_band_eV": 4.89}, {"charges": "+3/+2", "above_valence_band_eV": 0.89, "below_conduction_band_eV": 4.43}, {"charges": "+2/+1", "above_valence_band_eV": 2.86, "below_conduction_band_eV": 2.46}, {"charges": "+1/0", "above_valence_band_eV": 3.49, "below_conduction_band_eV": 1.83}, {"charges": "0/-2", "above_valence_band_eV": 4.36, "below_conduction_band_eV": 0.97}, {"charges": "-2/-4", "above_valence_band_eV": 4.77, "below_conduction_band_eV": 0.55}]}, "ground_state": {"method": "r²SCAN", "program": "our DFT code", "energy_above_hull_meV_per_atom": 16, "magnetic_order": "none"}, "notes_on_the_results": {"notes": ["VASP then ran HSE06 on nine of the defect's structures and on the perfect cell, with the atoms held. Those are the states that were stable in r²SCAN or might become so, and the hybrid hasn't tested any other charge. The valence-band top is the perfect cell's highest level, moved by r²SCAN's step from its k-point to the true top, and the gap of 5.3 eV is HSE06's by our DFT code.", "As the Fermi level rises through the gap, the defect's charge goes from +4 to +3, then +2, then +1, then 0, then −2, then −4. (+4/+3) lies 0.43 eV above the valence-band top and 4.89 eV below the conduction-band bottom. (+3/+2) lies 0.89 eV above the valence-band top and 4.43 eV below the conduction-band bottom. (+2/+1) lies 2.86 eV above the valence-band top and 2.46 eV below the conduction-band bottom. (+1/0) lies 3.49 eV above the valence-band top and 1.83 eV below the conduction-band bottom. (0/−2) lies 4.36 eV above the valence-band top and 0.97 eV below the conduction-band bottom. It takes more than one electron at once (negative U), and there the charge −1 lies 0.20 eV higher. (−2/−4) lies 4.77 eV above the valence-band top and 0.55 eV below the conduction-band bottom. It takes more than one electron at once (negative U), and there the charge −3 lies 0.80 eV higher.", "Counting from the valence-band top, the study from r²SCAN's energies, in the same gap, has (+4/+3) at 0.41 eV; (+3/+2) at 1.09 eV; (+2/+1) at 2.80 eV; (+1/0) at 3.59 eV; (0/−2) at 4.31 eV; (−2/−4) at 4.85 eV.", "At a charge of +2, it has 3 N at 1.81 to 1.98 Å, and one Sr atom has moved 1.4 Å away from it. At a charge of +1, with one unpaired electron and 62% of the atoms' spin on one Si, it has 2 N at 1.87 to 1.91 Å, and 2 Sr atoms have moved 0.8 to 0.9 Å away from it. At a charge of +3, with one unpaired electron and 63% of the atoms' spin on one Si and one N, it has 3 N at 1.76 to 1.92 Å, and one Sr atom has moved 1.4 Å away from it. At a charge of 0, it has 2 N at 1.90 to 2.02 Å, and 2 Sr atoms have moved 0.7 to 0.8 Å away from it. At a charge of +4, it has 3 N at 1.70 to 1.81 Å, and one Sr atom has moved 1.2 Å away from it.", "In the study in r²SCAN, the last hole at a charge of +4 is bound hardly more deeply, if at all, than one that traps itself in the perfect crystal, which gains 0.60 eV with its self-interaction avoided. So it may belong or pass to the host, and that charge may not be stable. In the study in r²SCAN, the last electron at a charge of −4 is bound hardly more deeply, if at all, than one that traps itself in the perfect crystal, which gains perhaps 0.70 eV with its self-interaction avoided. So it may belong or pass to the host, and that charge may not be stable. HSE06 often makes so wide a gap too narrow, by a few tenths of an eV or, in the widest, by over 2 eV, so levels may lie further from one edge or both than is given, and one just inside the true gap may be missed."], "on_the_method": {"known_error": "This sort of defect wasn't checked systematically, but donors' levels deeper than 0.1 eV were 0.3 eV from measured ones on average, and anion vacancies' 0.5 eV."}}, "run_times": {"this_property": ["Our DFT code, r²SCAN single point (36 atoms, 24 k-points): 22 s on 4 vCPUs (AMD EPYC).", "Our DFT code, HSE06 single point with band energies (36 atoms, 12 k-points, bands at 1 k-point): 1.8 min on 16 vCPUs (AMD EPYC).", "Our DFT code, r²SCAN single point with band energies (36 atoms, 48 k-points, bands at 4 k-points): 13 s on 16 vCPUs (AMD EPYC).", "Our DFT code, r²SCAN DFPT Γ-point phonons, permittivity and Born charges with their ground state (36 atoms, 24 k-points, further k-points of its own for the field's response): 1.7 min on 16 vCPUs (AMD EPYC).", "pydefect, finite-size charge corrections, 41 runs: 2 to 4 s each on 4 vCPUs (AMD EPYC), summing to 1.9 min.", "Its runs, timed or not, include those on the perfect crystal, and the semilocal search for the defect's structures."]}}